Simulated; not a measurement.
{"formula": "Rb2KRhF6", "space_group": "Fm-3m", "property": "Seebeck coefficient against doping and temperature", "of": {"carriers": "electrons"}, "method": {"name": "Boltzmann equation at a constant relaxation time, on r²SCAN's bands with spin–orbit coupling", "program": "The DFT code and BoltzTraP2 26.3.1", "known_error": "In our only tests with gaps over 1 eV in r²SCAN, on three oxides and TiCoSb, whose gaps reach 2.2 eV, it fell short of all 14 measured coefficients, typically by a third."}, "notes": ["BoltzTraP2 interpolated the bands from 29 k-points that symmetry leaves distinct, and misses further points near the edges by about 1 meV.", "Each mass is that of one parabolic band with as many electrons and the same conductivity or Seebeck coefficient.", "While one sign of carrier conducts, the coefficient depends on how the relaxation time changes with energy, and not on its length. The second set of values has scattering in proportion to the density of states, which in doped crystals missed measurements by more, nearly always falling short, and sometimes had the wrong sign.", "Doping only moves the Fermi level in the static crystal's bands, which is crude at 10²¹ per cm³. Phonon drag and polarons are left out, and whether the crystal can be so doped or so heated isn't calculated.", "The remaining notes are on the crystal's structure and ground state.", "In our tests on compounds of Rh, Ir, Pd, Pt or Au with oxygen or a halogen, the gap in r²SCAN was typically 30 to 50% narrower than HSE06's, which may itself be too wide."], "caution": "Some of these results are doubtful; see the notes after them.", "values": {"net_doping_per_cm3": [1e+18, 1e+19, 1e+20, 1e+21], "seebeck_coefficient_microvolt_per_K": {"300 K": [-734, -536, -338, -147], "600 K": [-798, -600, -402, -204], "900 K": [-825, -626, -428, -228]}, "seebeck_coefficient_with_scattering_by_density_of_states_microvolt_per_K": {"300 K": [-679, -481, -286, -109], "600 K": [-758, -559, -361, -164], "900 K": [-792, -594, -395, -196]}, "conductivity_over_relaxation_time_1e18_per_ohm_m_s": {"300 K": [0.0077, 0.076, 0.75, 6.6], "600 K": [0.0046, 0.046, 0.45, 4.1], "900 K": [0.003, 0.03, 0.3, 2.8]}, "fermi_level_above_the_conduction_band_bottom_eV": {"300 K": [-0.16, -0.1, -0.04, 0.03], "600 K": [-0.39, -0.27, -0.15, -0.02], "900 K": [-0.63, -0.45, -0.27, -0.09]}, "conductivity_mass_in_electron_masses": {"300 K": [3.7, 3.7, 3.7, 4.2], "600 K": [6.1, 6.1, 6.2, 6.8], "900 K": [9.3, 9.4, 9.4, 10]}, "seebeck_mass_in_electron_masses": {"300 K": [6.4, 6.4, 6.4, 5.9], "600 K": [5.3, 5.3, 5.3, 5.0], "900 K": [4.3, 4.3, 4.3, 4.1]}, "highest_power_factor_over_relaxation_time_1e10_W_per_m_K2_s": {"300 K": 15, "600 K": 17, "900 K": 14}, "doping_at_that_power_factor_per_cm3": {"300 K": 7e+20, "600 K": 1e+21, "900 K": 1e+21}, "seebeck_coefficient_at_that_power_factor_microvolt_per_K": {"300 K": -181, "600 K": -204, "900 K": -228}, "gap_of_these_bands_eV": 2.71}, "structure": {"cell": {"a": 8.902}, "sites": [["Rb", "8c", 0.25, 0.25, 0.25], ["K", "4a", 0, 0, 0], ["Rh", "4b", 0.5, 0.5, 0.5], ["F", "24e", 0.2776, 0, 0]], "relaxed_in": "r²SCAN", "starting_structure": "a measured one from the Crystallography Open Database"}, "ground_state": {"method": "r²SCAN", "program": "dft", "energy_above_hull_meV_per_atom": 0, "magnetic_order": "none"}, "notes_on_the_results": {"notes": ["The bands have a gap of 2.71 eV, against a gap of 2.82 eV without spin–orbit coupling.", "Within 0.3 eV of their bottom, the conduction bands have minima at X (3 valleys), at Γ (one valley, shared by 2 bands, 0.13 eV higher) and at X (3 valleys, 0.14 eV higher). Valleys with a barrier of under 15 meV between them count as one.", "The highest power factor is sought among the dopings of 10¹⁷ to 10²¹ per cm³ that give the coefficient the carriers' own sign, and leave the Fermi level within 0.5 eV of the gap. At 600 and 900 K it is still rising at one of those limits."]}, "run_times": {"this_property": ["r²SCAN+SOC single point with band energies, 2 runs (10 atoms, 4×4×4 k-mesh): 7 s (bands at 16 k-points) and 9 s (bands at 33 k-points) on 16 vCPUs (AMD EPYC).", "BoltzTraP2, band interpolation and Boltzmann transport (10 atoms, 5 bands, 29 irreducible k-points): 4 s on 4 vCPUs (Intel Xeon).", "BoltzTraP2, band interpolation and search for valleys (10 atoms, 5 bands, 29 irreducible k-points): 2 s on 4 vCPUs (Intel Xeon).", "Together these used 4.7 vCPU-minutes."]}}